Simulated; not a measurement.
{"formula": "YCuSnS3", "space_group": "Cmcm", "property": "Bader charges", "method": {"name": "r²SCAN, with Bader's analysis of the density", "program": "our DFT code", "known_error": "In our tests on over 100 crystals, our DFT code's and VASP's mean charges of an element differed by 0.01 e in the median, and by about 0.3 e at most, in perchlorates, where our DFT code's match a calculation with all the electrons."}, "notes": ["A Bader charge is not an oxidation state: in a salt it's usually smaller, and in an alloy it also counts how the atoms share the space.", "Our own script averages the atoms' charges, and gives any maximum of the density on a bond between two like atoms of a non-metal or metalloid to those atoms.", "The values leave out spin–orbit coupling.", "The remaining notes are on the crystal's structure and ground state.", "r²SCAN puts Cu's and Ag's filled d levels too high, so such a compound's gap is typically 0.6 to 1.1 eV too narrow, and can close."], "values": {"mean_charges_e": {"Y": 1.98, "Cu": 0.4, "Sn": 1.16, "S": -1.18}, "mean_basin_volumes_Å3": {"Y": 14.1, "Cu": 12.9, "Sn": 22.1, "S": 26.1}}, "structure": {"cell": {"a": 3.881, "b": 12.822, "c": 10.235}, "sites": [["Y", "4a", 0, 0, 0], ["Cu", "4c", 0, 0.4719, 0.25], ["Sn", "4c", 0, 0.7569, 0.25], ["S", "4c", 0, 0.0794, 0.25], ["S", "8f", 0, 0.361, 0.0722]], "relaxed_in": "r²SCAN", "starting_structure": "a calculated one from the Open Quantum Materials Database"}, "ground_state": {"method": "r²SCAN", "program": "our DFT code", "energy_above_hull_meV_per_atom": 50, "magnetic_order": "none"}, "run_times": {"this_property": ["Our DFT code, r²SCAN single point with Bader charges (12 atoms, 180 k-points): 28 s on 4 vCPUs (AMD EPYC)."]}}